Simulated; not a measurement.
{"property": "formation energy and charge levels of a defect in a 2D semiconductor or insulator", "host": "monolayer SnSe₂ (1T)", "formula": "SnSe2", "defect": "Cu on a site of Sn", "symbol": "Cu_Sn", "series": ["Atoms on a site of Sn, in monolayer SnSe₂, with what is put in changing", "Monolayers with Cu on the site of a cation, with the host changing"], "method": "Plane-wave PAW DFT in our DFT code, on a free-standing monolayer that repeats only in its plane, with no symmetry and no vibrations. r²SCAN+rVV10 made 93 rough relaxations in a cell of 36 sites at one k-point, from different sites, remade bonds, random moves and net spins, and from the lowest neutral shapes among 120 relaxations in a learned potential. The search had no starts from the learned potential PET-MAD. In 3,051 other cases its starts gave a neutral form over 0.1 eV (4% of a typical gap) below the other first starts' in 1.0%, and such a form of another defect in 2.4%. That test covered only neutral states. r²SCAN+rVV10 relaxed the lowest few at each charge in the main cell of 108 sites at Γ, and HSE06, which has no dispersion here, relaxed the lowest few of those, and each charge's shape at the next. r²SCAN+rVV10 also tried HSE06's lowest. rev-vdW-DF2 relaxed only r²SCAN+rVV10's lowest, or failing that HSE06's. Each of these three functionals has its own lattice, which is held. Forces were brought under 0.025 eV/Å. The charges from −2 to +2 were tried. The screened hybrid is a single point on HSE06's structure. It is r²SCAN with a share of exact exchange that follows the sheet's calculated screening, from 10% at short range to 100% at long range. Spin–orbit coupling is only in the values that name it, which are single points with any moment along the normal. Each listed charge's lowest state in the main cell was tested by our DFT code's search for lower electronic states. A charged cell is corrected to a lone defect by our own form of the dielectric-slab correction (after Komsa and others, Phys. Rev. X 4, 031044), with r²SCAN+rVV10's static polarisabilities and the far atoms' potentials. The large cell has 192 sites.", "lab_check_and_known_error": "This kind missed its lab check for levels, sites and ionisation energies, and passed it for the type of doping. The levels were measured by tunnelling in Mo and W dichalcogenides on substrates, while these sheets are free, and are themselves uncertain by 0.1 to 0.35 eV. With spin–orbit shifts added, HSE06's one-electron levels missed 21 measured depths by 0.30 eV on average (14% of the gap, against a mark of 10%), mostly by being shallower, and ordered 87% of clearly different pairs rightly. Its charge transition levels missed 12 by 0.29 eV (15%), the screened hybrid's by 0.27 (14%), and both ordered only 55% rightly. HSE06 had the measured type of doping in 24 of 26 cases, and the site, shape or spin in 10 of 14, some of them measured on thicker crystals, and two hosts' ionisation energies missed by 3% on average. Before doubtful measurements were set aside those were 25 of 29, 10 of 15 and, for three hosts, 6%. No formation energy was checked against a measurement. In r²SCAN+rVV10, and mostly in Mo and W dichalcogenides, a cell about twice as large moved formation energies and levels by 0.02 eV on average (under 1% of the mean energy or gap), though a shallow carrier's can move by 0.2. In that functional VASP repeated 49 formation energies to 0.02 eV on average (0.7% of their mean size), and 99 levels to under 0.01 eV (0.3% of the gap). In 59 cases from across this kind, a search with three times the starts found an HSE06 state that was over 0.1 eV lower (4% of a typical gap) at 10 of 195 charges, by up to 0.85 eV, though at none in a Mo or W dichalcogenide.", "definitions": "A defect counts as named while its guests stay near their sites and no other atom leaves its own by most of a bond. Other defects of the same atoms, such as swaps, weren't searched in full. Charge transition levels are thermodynamic, between the lowest shapes and spins found at each charge, and include the weakly screened energy of charging a sheet in vacuum. Of the band gaps, only the screened hybrid's and G₀W₀'s have that energy too, so a level just beyond another method's edge (a negative depth) can be inside a free sheet's gap. The screened hybrid's depths can be a few tenths of an eV too large, as its gap is mostly wider than G₀W₀'s and lacks spin–orbit coupling. A substrate or a dielectric would narrow the gap, and make donors and acceptors shallower. A carrier spreads over the cell if its mean weight on the outer half of the atoms is over 60% of that on all. A charge that is only such a carrier isn't counted, and a method that doesn't hold a charge has no value for its levels. A defect that is positive at mid-gap acts as a donor, and one that is negative as an acceptor, while a neutral one may still be a deep trap. There two charges are given where a level lies within 0.1 eV, and a neutral defect's spread carrier counts as given up. The screening length is 2π times the in-plane polarisability. One-electron levels are Kohn–Sham eigenvalues above that method's valence band, aligned by the far atoms with no charge correction. They're among the ten bands on either side of the last filled one, less those that spread over the cell. Without spin or spin–orbit coupling each holds two electrons. HSE06's solid reservoirs have r²SCAN+rVV10's cells, which are scaled to its own minimum unless they hold layers, chains or molecules. In a limit that is rich in one of the host's elements, the monolayer sets the other's, and no further compound is considered. A method in which the monolayer is unstable against its elements has no such limits. Heights count from the bent sheet, and nearest atoms are in Å from the defect's middle, with z along the normal. Moments are Hirshfeld's. A small v is a vacancy.", "notes": ["Cu_Sn(0) is counted, in r²SCAN+rVV10 and the runs that start from it, with another shape. There: One Cu lies on a site of Sn, with 6 Se at 2.46 (×4) and 2.71 (×2) Å.", "Cu_Sn(-1) is counted, in r²SCAN+rVV10 and the runs that start from it, with a net spin of 2 μB and another shape. There: One Cu lies on a site of Sn, with 6 Se at 2.59 Å.", "Cu_Sn(-1) has another spin within 0.05 eV in HSE06, so its spin is undecided.", "In the screened hybrid the charge +2 isn't listed as stable, since it's the lowest only at Fermi levels where the perfect sheet itself traps carriers, or within 0.05 eV of those."], "host_values": {"lattice_constants_Å": {"HSE06": [3.823], "r²SCAN+rVV10": [3.815], "rev-vdW-DF2": [3.848]}, "bonds_in_HSE06_Å": {"Sn–Se": [2.7]}, "band_gap_eV": {"HSE06": 1.52, "screened hybrid": 2.36, "r²SCAN+rVV10": 1.1, "rev-vdW-DF2": 0.71, "r²SCAN+rVV10 with spin–orbit coupling": 1.08, "G₀W₀ from r²SCAN, on HSE06's structure": 2.19}, "valence_band_from_the_vacuum_eV": {"HSE06": -6.58, "screened hybrid": -7.05, "r²SCAN+rVV10": -6.34, "rev-vdW-DF2": -6.17, "r²SCAN+rVV10 with spin–orbit coupling": -6.29}, "static_screening_length_in_r²SCAN+rVV10_Å": 57.8, "carriers_trapped_by_the_perfect_sheet": {"about": "In the same cells and methods, the sheet with no defect was searched for a pair of holes or of electrons that traps itself, from joined atoms and broken bonds, and in HSE06 for a single carrier, from a few distortions. A positive depth means that they are lower trapped than in the band, and a negative one that the state is metastable. No barrier to trapping was calculated, and none of this was checked against a measurement.", "states": [{"carriers": "two holes", "structure_in_HSE06": "Of the host's atoms, these have drawn together: Se–Se from 3.82 to 2.39 Å. Of the host's atoms, these have drawn apart: Se–Sn from 2.70 to 3.85 Å (×2). The sheet bends by 0.2 Å across the cell.", "transition": "(+2/0)", "above_the_valence_band_eV": {"HSE06": -0.08, "screened hybrid": 0.24, "r²SCAN+rVV10": -0.44}}]}, "formation_energy_eV_per_formula_unit": {"HSE06": -1.22, "r²SCAN+rVV10": -1.11, "rev-vdW-DF2": -0.81}}, "formation_energy_when_neutral_eV": {"caution": "Some of these results are doubtful; see the notes after them.", "from fcc Cu and α-Sn": {"HSE06": 1.97, "r²SCAN+rVV10": 2.2, "rev-vdW-DF2": 1.9, "r²SCAN+rVV10 in the large cell": 2.24}, "on the two limits": "They are lower bounds, since a guest's own compounds with the host's elements may form first, which can raise them by several eV.", "Sn-rich, with Cu from fcc Cu": {"HSE06": 1.97, "r²SCAN+rVV10": 2.2, "rev-vdW-DF2": 1.9}, "Se-rich, with Cu from fcc Cu": {"HSE06": 0.75, "r²SCAN+rVV10": 1.09, "rev-vdW-DF2": 1.09}, "notes_on_the_results": {"caution": ["A carrier spreads over the cell, so this value depends on the cell's size. In r²SCAN+rVV10 it moves by +0.08 eV from Γ to the zone's boundary. At the charge 0, r²SCAN+rVV10 has another shape or spin than HSE06, and rev-vdW-DF2 starts from that."]}}, "charge_with_the_Fermi_level_at_mid_gap": {"HSE06": "+1", "screened hybrid": "+1", "r²SCAN+rVV10": "+1", "rev-vdW-DF2": "+1"}, "charges_stable_within_the_gap": {"HSE06": [1, 0, -1], "screened hybrid": [1, -1]}, "charge_transition_levels": [{"transition": "(+2/+1)", "caution": "Some of these results are doubtful; see the notes after them.", "from_the_vacuum_eV": {"HSE06": -6.93, "screened hybrid": -6.92, "r²SCAN+rVV10": -6.83, "rev-vdW-DF2": -6.83, "r²SCAN+rVV10 with spin–orbit coupling": -6.82, "r²SCAN+rVV10 in the large cell": -6.83}, "above_the_valence_band_eV": {"HSE06": -0.35, "screened hybrid": 0.13, "r²SCAN+rVV10": -0.5, "rev-vdW-DF2": -0.66, "r²SCAN+rVV10 with spin–orbit coupling": -0.53, "r²SCAN+rVV10 in the large cell": -0.49}, "below_the_conduction_band_eV": {"HSE06": 1.87, "screened hybrid": 2.24, "r²SCAN+rVV10": 1.6, "rev-vdW-DF2": 1.37, "r²SCAN+rVV10 with spin–orbit coupling": 1.6, "r²SCAN+rVV10 in the large cell": 1.6}, "notes_on_the_results": {"caution": ["In HSE06 and the screened hybrid the perfect sheet's own level for trapped holes is deeper than this one or within 0.2 eV of it, so in this step the defect holds them little better, if at all. At the charge +2 the same atoms were 0.5 eV lower as another defect, in r²SCAN+rVV10's rough search, though against the neutral state the counted one then gained most of that in the main cell."]}}, {"transition": "(+1/0)", "caution": "Some of these results are doubtful; see the notes after them.", "from_the_vacuum_eV": {"HSE06": -5.39, "screened hybrid": -5.41, "r²SCAN+rVV10": -5.65, "rev-vdW-DF2": -5.46, "r²SCAN+rVV10 with spin–orbit coupling": -5.65, "r²SCAN+rVV10 in the large cell": -5.64}, "above_the_valence_band_eV": {"HSE06": 1.19, "screened hybrid": 1.64, "r²SCAN+rVV10": 0.69, "rev-vdW-DF2": 0.72, "r²SCAN+rVV10 with spin–orbit coupling": 0.65, "r²SCAN+rVV10 in the large cell": 0.7}, "below_the_conduction_band_eV": {"HSE06": 0.33, "screened hybrid": 0.72, "r²SCAN+rVV10": 0.41, "rev-vdW-DF2": 0.0, "r²SCAN+rVV10 with spin–orbit coupling": 0.43, "r²SCAN+rVV10 in the large cell": 0.41}, "notes_on_the_results": {"caution": ["A carrier spreads over the cell, so this is a shallow, band-like level whose depth is mostly set by the cell's size, above all in the screened hybrid. In r²SCAN+rVV10 it moves by +0.01 eV from Γ to the zone's boundary. At the charge 0, r²SCAN+rVV10 has another shape or spin than HSE06, and rev-vdW-DF2 starts from that. In the screened hybrid the charge 0 is never the lowest (negative U)."]}}, {"transition": "(0/-1)", "caution": "Some of these results are doubtful; see the notes after them.", "from_the_vacuum_eV": {"HSE06": -5.28, "screened hybrid": -5.65, "r²SCAN+rVV10": -5.51, "rev-vdW-DF2": -5.36, "r²SCAN+rVV10 with spin–orbit coupling": -5.5, "r²SCAN+rVV10 in the large cell": -5.53}, "above_the_valence_band_eV": {"HSE06": 1.3, "screened hybrid": 1.39, "r²SCAN+rVV10": 0.82, "rev-vdW-DF2": 0.82, "r²SCAN+rVV10 with spin–orbit coupling": 0.79, "r²SCAN+rVV10 in the large cell": 0.81}, "below_the_conduction_band_eV": {"HSE06": 0.22, "screened hybrid": 0.97, "r²SCAN+rVV10": 0.28, "rev-vdW-DF2": -0.11, "r²SCAN+rVV10 with spin–orbit coupling": 0.29, "r²SCAN+rVV10 in the large cell": 0.3}, "notes_on_the_results": {"caution": ["A carrier spreads over the cell at one of the two charges, so this value depends on the cell's size. In r²SCAN+rVV10 it moves by -0.05 eV from Γ to the zone's boundary. At the charge 0, r²SCAN+rVV10 has another shape or spin than HSE06, and rev-vdW-DF2 starts from that. At the charge -1, r²SCAN+rVV10 has another shape or spin than HSE06, and rev-vdW-DF2 starts from that. In the screened hybrid the charge 0 is never the lowest (negative U)."]}}, {"transition": "(-1/-2)", "caution": "Some of these results are doubtful; see the notes after them.", "from_the_vacuum_eV": {"HSE06": -4.67, "screened hybrid": -4.65, "r²SCAN+rVV10": -4.45, "r²SCAN+rVV10 with spin–orbit coupling": -4.45, "r²SCAN+rVV10 in the large cell": -4.46}, "above_the_valence_band_eV": {"HSE06": 1.91, "screened hybrid": 2.4, "r²SCAN+rVV10": 1.88, "r²SCAN+rVV10 with spin–orbit coupling": 1.84, "r²SCAN+rVV10 in the large cell": 1.88}, "below_the_conduction_band_eV": {"HSE06": -0.39, "screened hybrid": -0.03, "r²SCAN+rVV10": -0.78, "r²SCAN+rVV10 with spin–orbit coupling": -0.77, "r²SCAN+rVV10 in the large cell": -0.77}, "notes_on_the_results": {"caution": ["At the charge -1, r²SCAN+rVV10 has another shape or spin than HSE06, and rev-vdW-DF2 starts from that."]}}, {"transition": "(+1/-1)", "caution": "Some of these results are doubtful; see the notes after them.", "from_the_vacuum_eV": {"HSE06": -5.33, "screened hybrid": -5.53, "r²SCAN+rVV10": -5.58, "rev-vdW-DF2": -5.41, "r²SCAN+rVV10 with spin–orbit coupling": -5.58, "r²SCAN+rVV10 in the large cell": -5.59}, "above_the_valence_band_eV": {"HSE06": 1.25, "screened hybrid": 1.52, "r²SCAN+rVV10": 0.76, "rev-vdW-DF2": 0.77, "r²SCAN+rVV10 with spin–orbit coupling": 0.72, "r²SCAN+rVV10 in the large cell": 0.75}, "below_the_conduction_band_eV": {"HSE06": 0.28, "screened hybrid": 0.85, "r²SCAN+rVV10": 0.35, "rev-vdW-DF2": -0.05, "r²SCAN+rVV10 with spin–orbit coupling": 0.36, "r²SCAN+rVV10 in the large cell": 0.35}, "notes_on_the_results": {"caution": ["At the charge -1, r²SCAN+rVV10 has another shape or spin than HSE06, and rev-vdW-DF2 starts from that."]}}], "agreement_of_the_methods": "HSE06, r²SCAN+rVV10 and rev-vdW-DF2 agree on the sign of the formation energy from the elements, and span 0.30 eV, or 14% of the largest. HSE06, screened hybrid, r²SCAN+rVV10 and rev-vdW-DF2 agree on its charge at mid-gap. From the vacuum, the 4 functionals' (+2/+1) levels span 0.10 eV, or 7% of HSE06's gap. From the vacuum, the 4 functionals' (+1/0) levels span 0.26 eV, or 17% of HSE06's gap. From the vacuum, the 4 functionals' (0/-1) levels span 0.37 eV, or 24% of HSE06's gap. From the vacuum, the 3 functionals' (-1/-2) levels span 0.22 eV, or 14% of HSE06's gap. From the vacuum, the 4 functionals' (+1/-1) levels span 0.25 eV, or 16% of HSE06's gap.", "states": [{"charge": 2, "method": "HSE06", "net_spin_μB": 1, "structure": "One Se lies 1.24 Å along the normal from a site of Sn, with 2 Se at 2.33 Å and 1 Cu at 2.39 Å. From it, that site's other neighbours are 3 Se at 3.64 and 3.69 (×2) Å. One Cu lies 1.14 Å along the normal from a site of Sn, with 4 Se at 2.36 and 2.38 (×3) Å. A site of Se is empty, and around it Sn–Sn is 4.31 Å, against 3.82 Å in the perfect sheet. Those two sites are 2.70 Å apart. The sheet bends by 0.2 Å across the cell.", "largest_moments_μB": ["Cu 0.30", "Se 0.26", "Se 0.09"], "Bader_charges_e": ["Se +0.08", "Cu +0.47"], "one_electron_levels_in_the_gap_eV": {"HSE06": ["0.70: down, empty, 66% on Se, 27% on Cu, 7% on Sn"], "r²SCAN+rVV10 with spin–orbit coupling": ["0.24: empty"]}, "charge_correction_eV": 2.2, "nearest_atoms": ["Se -0.64 0.37 1.16", "Cu -0.65 0.38 -1.23", "Se -0.72 2.63 1.75", "Se -2.64 -0.69 1.75", "Se -2.67 1.54 -1.63", "Se -0.65 -1.95 -1.70", "Se 1.36 1.54 -1.70", "Sn 1.27 -3.22 -0.46", "Sn 3.43 0.51 -0.46", "Se 3.11 -3.97 1.32", "Se 4.99 -0.71 1.32", "Se 3.20 2.46 1.37", "Se -0.53 -4.00 1.37", "Sn -2.62 3.69 -0.07", "Sn -4.51 0.43 -0.07", "Sn -2.52 -3.04 -0.14", "Sn 1.37 3.70 -0.14", "Se 3.15 -1.82 -1.75"], "next_states_found": [{"higher_by_eV": {"HSE06": 0.48}, "net_spin_μB": 1, "structure": "One Se lies 0.05 Å beyond the sheet's outer plane of atoms, in line with a site of Sn along the normal, with 2 Se at 2.34 and 2.36 Å and 1 Sn at 2.69 Å. One Cu lies 0.08 Å along the normal and 0.20 Å sideways from a site of Sn, with 5 Se at 2.50 (×2), 2.51, 2.59 and 2.63 Å. A site of Se is empty, and around it Sn–Sn is 4.21 Å, against 3.82 Å in the perfect sheet. Those two sites are 2.71 Å apart. Of the host's atoms, these have drawn apart: Se–Sn from 2.70 to 3.79 Å and Se–Sn from 2.70 to 3.82 Å. The sheet bends by 0.2 Å across the cell."}]}, {"charge": 1, "method": "HSE06", "net_spin_μB": 0, "structure": "One Se lies 1.47 Å along the normal and 0.05 Å sideways from a site of Sn, with 2 Se at 2.36 Å and 1 Cu at 2.47 Å. From it, that site's other neighbours are 3 Se at 3.81 (×2) and 3.83 Å. One Cu lies 1.00 Å along the normal from a site of Sn, with 4 Se at 2.36 (×2), 2.38 and 2.47 Å. A site of Se is empty, and around it Sn–Sn is 4.31 Å, against 3.82 Å in the perfect sheet. Those two sites are 2.70 Å apart. The sheet bends by 0.2 Å across the cell.", "Bader_charges_e": ["Se -0.02", "Cu +0.38"], "one_electron_levels_in_the_gap_eV": {"HSE06": ["0.08 (×2): filled, 79% on Se, 13% on Cu, 8% on Sn", "0.23: filled, 74% on Se, 20% on Cu, 6% on Sn"], "r²SCAN+rVV10 with spin–orbit coupling": ["0.12 (×2): filled", "0.16 (×2): filled", "0.34 (×2): filled"]}, "charge_correction_eV": 0.55, "nearest_atoms": ["Se -0.61 0.35 1.39", "Cu -0.65 0.37 -1.08", "Se -2.70 -0.68 1.78", "Se -0.76 2.67 1.78", "Se 1.30 1.56 -1.68", "Se -0.70 -1.91 -1.68", "Se -2.65 1.53 -1.62", "Sn 1.21 -3.19 -0.46", "Sn 3.36 0.55 -0.46", "Se 4.94 -0.68 1.31", "Se 3.06 -3.94 1.31", "Se 3.19 2.49 1.41", "Se -0.57 -4.00 1.41", "Sn -2.61 3.66 -0.07", "Sn -4.47 0.44 -0.07", "Sn 1.29 3.69 -0.09", "Sn -2.55 -2.96 -0.09", "Se 3.10 -1.79 -1.75"]}, {"charge": 0, "method": "HSE06", "net_spin_μB": 1, "structure": "One Se lies 1.47 Å along the normal and 0.05 Å sideways from a site of Sn, with 2 Se at 2.36 Å and 1 Cu at 2.47 Å. From it, that site's other neighbours are 3 Se at 3.83 Å. One Cu lies 1.00 Å along the normal from a site of Sn, with 4 Se at 2.36 (×2), 2.39 and 2.47 Å. A site of Se is empty, and around it Sn–Sn is 4.29 Å, against 3.82 Å in the perfect sheet. Those two sites are 2.70 Å apart. The sheet bends by 0.2 Å across the cell.", "Bader_charges_e": ["Se -0.03", "Cu +0.37"], "electrons_spread_over_the_cell": 1, "one_electron_levels_in_the_gap_eV": {"HSE06": ["0.08 (×2): up, filled, 78% on Se, 14% on Cu, 8% on Sn", "0.22: up, filled, 74% on Se, 20% on Cu, 6% on Sn", "0.10 (×2): down, filled, 78% on Se, 14% on Cu, 8% on Sn", "0.22: down, filled, 74% on Se, 20% on Cu, 6% on Sn"], "r²SCAN+rVV10 with spin–orbit coupling": ["0.07: filled", "0.19: filled", "0.62: empty", "0.67: empty", "0.76: empty"]}, "nearest_atoms": ["Se -0.61 0.36 1.39", "Cu -0.64 0.37 -1.09", "Se -0.75 2.68 1.77", "Se -2.69 -0.69 1.77", "Se -0.70 -1.91 -1.71", "Se 1.30 1.56 -1.70", "Se -2.65 1.53 -1.62", "Sn 1.21 -3.17 -0.47", "Sn 3.35 0.54 -0.47", "Se 3.05 -3.95 1.31", "Se 4.95 -0.66 1.31", "Se 3.19 2.48 1.40", "Se -0.55 -4.00 1.40", "Sn -4.47 0.44 -0.08", "Sn -2.62 3.66 -0.08", "Sn 1.29 3.69 -0.10", "Sn -2.55 -2.96 -0.10", "Se 3.09 -1.78 -1.78"], "next_states_found": [{"higher_by_eV": {"HSE06": 0.45}, "net_spin_μB": 1, "structure": "One Cu lies on a site of Sn, with 6 Se at 2.45 (×4) and 2.75 (×2) Å."}, {"higher_by_eV": {"HSE06": 0.82}, "net_spin_μB": 3, "structure": "One Cu lies on a site of Sn, with 6 Se at 2.55 (×2) and 2.58 (×4) Å."}]}, {"charge": -1, "method": "HSE06", "net_spin_μB": 0, "structure": "One Cu lies on a site of Sn, with 4 Se at 2.41 Å. From it, that site's other neighbours are 2 Se at 3.09 Å. Around a taken site of Sn, Se–Se has closed from 3.82 to 3.35 Å and Se–Se has closed from 3.82 to 3.36 Å. The sheet bends by 0.3 Å across the cell.", "Bader_charges_e": ["Cu +0.55"], "one_electron_levels_in_the_gap_eV": {"HSE06": ["0.19: filled, 92% on Se, 7% on Sn", "0.33: filled, 88% on Se, 6% on Cu, 6% on Sn"], "r²SCAN+rVV10 with spin–orbit coupling": ["0.05: filled", "0.10 (×2): filled", "0.45 (×2): filled"]}, "charge_correction_eV": 0.56, "nearest_atoms": ["Cu 0.00 0.00 -0.02", "Se -1.68 -1.09 1.32", "Se 1.67 -1.09 1.32", "Se 1.68 1.10 -1.35", "Se -1.68 1.10 -1.35", "Se 0.00 2.43 1.90", "Se 0.00 -2.43 -1.92", "Sn -3.73 0.00 -0.01", "Sn 3.73 0.00 -0.01", "Sn -1.83 3.30 0.27", "Sn 1.83 -3.30 -0.29", "Sn -1.83 -3.29 -0.29", "Sn 1.83 3.30 0.27"], "next_states_found": [{"higher_by_eV": {"HSE06": 0.04}, "net_spin_μB": 2, "structure": "One Cu lies on a site of Sn, with 6 Se at 2.59 Å."}, {"higher_by_eV": {"HSE06": 0.21}, "net_spin_μB": 0, "structure": "One Cu lies on a site of Sn, with 6 Se at 2.47 (×2) and 2.66 (×4) Å. Its moments are opposed (a broken-symmetry state), so this isn't a true gap between multiplets."}]}, {"charge": -2, "method": "HSE06", "net_spin_μB": 1, "structure": "One Cu lies on a site of Sn, with 6 Se at 2.53 (×4) and 3.00 (×2) Å. The sheet bends by 0.2 Å across the cell.", "largest_moments_μB": ["Cu 0.42", "Se 0.13", "Se 0.13", "Se 0.13", "Se 0.13"], "Bader_charges_e": ["Cu +0.64"], "one_electron_levels_in_the_gap_eV": {"HSE06": ["0.10: up, filled, 92% on Se, 8% on Sn", "0.23: up, filled, 91% on Se, 8% on Sn", "0.52: up, filled, 87% on Se, 8% on Cu, 5% on Sn", "0.70: up, filled, 84% on Se, 12% on Cu", "0.00: down, filled, 91% on Se, 5% on Sn", "0.09: down, filled, 92% on Se, 8% on Sn", "0.25: down, filled, 90% on Se, 8% on Sn", "0.60: down, filled, 85% on Se, 11% on Cu, 5% on Sn"], "r²SCAN+rVV10 with spin–orbit coupling": ["0.08 (×2): filled", "0.10 (×2): filled", "0.27 (×2): filled", "0.70: filled", "0.85: filled", "0.92: filled"]}, "charge_correction_eV": 2.25, "nearest_atoms": ["Cu 0.00 0.00 0.00", "Se 1.84 0.98 -1.42", "Se -1.84 -0.98 1.43", "Se 0.07 -2.08 -1.43", "Se -0.08 2.09 1.43", "Se 2.08 -1.20 1.80", "Se -2.09 1.21 -1.80", "Sn 1.85 3.21 0.01", "Sn -1.85 -3.20 0.00", "Sn 1.89 -3.21 0.15", "Sn 3.73 -0.03 0.16", "Sn -1.90 3.21 -0.14", "Sn -3.73 0.04 -0.15"]}], "lowest_neutral_shapes_of_the_search": [{"method": "r²SCAN+rVV10, roughly, in the small cell", "above_the_lowest_eV": 0.0, "net_spin_μB": 1, "structure": "One Cu lies on a site of Sn, with 6 Se at 2.45 (×2), 2.47 (×2) and 2.71 (×2) Å."}, {"method": "r²SCAN+rVV10, roughly, in the small cell", "above_the_lowest_eV": 0.35, "net_spin_μB": 1, "structure": "One Se lies 0.14 Å outwards and 1.20 Å sideways from a site of Se, with 1 Se at 2.37 Å, 1 Cu at 2.43 Å and 1 Sn at 2.93 Å. From it, that site's other neighbours are 1 Sn at 4.06 Å. One Cu lies 0.28 Å along the normal and 0.16 Å sideways from a site of Sn, with 5 Se at 2.43, 2.46, 2.51 and 2.58 (×2) Å. From it, that site's other neighbours are 1 Se at 3.20 Å. Those two sites are 2.72 Å apart. Of the host's atoms, these have drawn apart: Se–Sn from 2.71 to 3.25 Å."}, {"method": "r²SCAN+rVV10, roughly, in the small cell", "above_the_lowest_eV": 0.38, "net_spin_μB": 1, "structure": "One Se lies 0.63 Å beyond the sheet's outer plane of atoms, bridging two atoms, with 1 Se at 2.30 Å and 1 Cu at 2.40 Å. One Cu lies 0.24 Å sideways from a site of Sn, with 5 Se at 2.40, 2.50 (×2), 2.52 and 2.54 Å. From it, that site's other neighbours are 1 Se at 3.42 Å. A site of Se is empty, and around it Sn–Sn is 4.22 Å, against 3.82 Å in the perfect sheet. Those two sites are 2.71 Å apart."}, {"method": "r²SCAN+rVV10, roughly, in the small cell", "above_the_lowest_eV": 0.43, "net_spin_μB": 1, "structure": "One Se lies 1.37 Å along the normal and 0.09 Å sideways from a site of Sn, with 2 Se at 2.36 and 2.39 Å and 1 Cu at 2.43 Å. From it, that site's other neighbours are 3 Se at 3.72, 3.77 and 3.81 Å. One Cu lies 1.06 Å along the normal from a site of Sn, with 4 Se at 2.34 (×3) and 2.43 Å. A site of Se is empty, and around it Sn–Sn is 4.09 Å, against 3.82 Å in the perfect sheet. Those two sites are 2.71 Å apart."}], "run_times": ["r²SCAN+rVV10 single point in our DFT code (36 atoms): 18 s on 4 vCPUs (AMD EPYC).", "r²SCAN+rVV10 rough relaxations of the search, up to eight in turn, in our DFT code, 20 runs (36 atoms): 47 to 1,543 s each on 4 vCPUs (AMD EPYC, AMD EPYC 9755, Intel Xeon).", "relaxations with a learned potential, and not DFT (36 atoms): 8 s on one shared H100.", "r²SCAN+rVV10 single point in our DFT code, 7 runs (108 atoms): 45 to 219 s each on 16 vCPUs (AMD EPYC, AMD EPYC 9755, Intel Xeon 6975P-C).", "r²SCAN+rVV10 relaxation in our DFT code, 16 runs (108 atoms): 228 to 664 s each on 16 vCPUs (AMD EPYC 9755).", "HSE06 single point in our DFT code (108 atoms): 14 s on one H200.", "HSE06 relaxation in our DFT code, 14 runs (108 atoms): 14 to 42 s each on one H100.", "HSE06 search for a lower electronic state in our DFT code, 6 runs (108 atoms): 37 to 54 s each on one H100.", "r²SCAN+rVV10 search for a lower electronic state in our DFT code, 6 runs (108 atoms): 293 to 467 s each on 16 vCPUs (AMD EPYC 9755, Intel Xeon 6975P-C).", "screened hybrid single point in our DFT code (108 atoms): 36 s on one H200.", "screened hybrid single point with a search for a lower electronic state in our DFT code, 5 runs (108 atoms): 57 to 138 s each on one H100.", "rev-vdW-DF2 single point in our DFT code (108 atoms): 47 s on 16 vCPUs (AMD EPYC).", "rev-vdW-DF2 relaxation with a search for a lower electronic state in our DFT code, 5 runs (108 atoms): 141 to 554 s each on 16 vCPUs (AMD EPYC 9755, Intel Xeon 6975P-C).", "r²SCAN+rVV10 spin–orbit single point in our DFT code (108 atoms): 14 s on one H200.", "r²SCAN+rVV10 spin–orbit single point with a search for a lower electronic state in our DFT code, 5 runs (108 atoms): 22 to 53 s each on one H100.", "r²SCAN+rVV10 single point in our DFT code (192 atoms): 13 s on one H200.", "r²SCAN+rVV10 relaxation in our DFT code, 5 runs (192 atoms): 20 to 42 s each on one H100."]}